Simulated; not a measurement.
{"formula": "TlCoCl4", "space_group": "P-1", "property": "band gap", "method": {"name": "HSE06, without phonons or spin–orbit coupling, but for the values that name the coupling", "program": "dft", "known_error": "In our tests on 44 magnetic insulators of 3d metals, HSE06 missed the measured gap, mostly an edge of absorption, by 0.7 eV on average, and was usually too wide."}, "notes": ["Whether the gap is direct is judged in the zone of the magnetic cell, which is twice as large as the crystal's primitive cell and folds its bands.", "That is with the moments along c, and is only an estimate, since a magnet's band edges may be other states in the two methods.", "The remaining notes are on the crystal's structure and ground state.", "r²SCAN+U+rVV10 can choose the wrong magnetic order, or give one to a crystal that really has none.", "With a U, an order of the d orbitals can distort a crystal far more than it really does."], "structure": {"cell": {"a": 6.583, "b": 7.002, "c": 7.815, "alpha": 92.43, "beta": 108.18, "gamma": 101.63}, "sites": [["Tl", "2i", 0.0313, 0.2528, 0.2513], ["Co", "2i", 0.4123, 0.2452, 0.7629], ["Cl", "2i", 0.2308, 0.6716, 0.1547], ["Cl", "2i", 0.2761, 0.9917, 0.5577], ["Cl", "2i", 0.2928, 0.1519, 0.9837], ["Cl", "2i", 0.2962, 0.4971, 0.6447]], "relaxed_in": "r²SCAN+U+rVV10 (U = 2.3 eV on Co)", "starting_structure": "a calculated one from the Alexandria database"}, "values": {"band_gap_eV": 1.83, "gap_type": "indirect, but nearly direct", "least_direct_gap_eV": 1.85, "band_gap_with_spin_orbit_eV": 1.81, "sizes_of_the_largest_moments_within_atomic_spheres_μB": {"Co": 2.92, "Cl": 0.17}}, "ground_state": {"method": "r²SCAN+U+rVV10", "program": "dft", "energy_above_hull_meV_per_atom": 160, "band_gap_eV": 0.94, "band_gap_with_spin_orbit_eV": 0.92, "magnetic_order": "antiferromagnetic"}, "notes_on_the_results": {"notes": ["The gap with spin–orbit coupling is HSE06's, less the 0.02 eV that the coupling takes from the gap in r²SCAN+U+rVV10 on this structure.", "The remaining notes are on the crystal's structure and ground state.", "The crystal's relaxation began in space group C2/c with 12 atoms in the primitive cell, and didn't keep that symmetry."]}, "run_times": {"this_property": ["HSE06 single point with band energies (24 atoms, 12 k-points, bands at 7 k-points, spin-polarised): 1.9 min on 32 vCPUs (Intel Xeon)."]}}